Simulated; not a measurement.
{"formula": "Ca2CuGeSi2", "space_group": "Fmmm", "property": "optical response and colour of a metal", "method": {"name": "r²SCAN", "program": "dft", "known_error": "In our tests on 21 metals, its reflectance near 633 nm missed the measured one by 4 percentage points in the median, but by 19 to 28 in copper, TiN and AuAl₂, and in an earlier test by 38 in VN."}, "notes": ["The spectrum is that of independent particles, without local fields or spin–orbit coupling. The free electrons' damping isn't calculated, but taken as 0.1 eV. The transitions between bands are smeared by 0.1 eV, and their lifetimes, which would smooth peaks and dips, are left out.", "A reflectance is a flat surface's at normal incidence, and the colour is that of its mirror reflection in daylight. They and ε are means over polarisations. The film is free-standing and has that mean ε, and the sunlight is AM1.5G. The sphere is far smaller than the wavelength, and a value for a range is a mean over photon energy. The dip is the lowest clear local minimum from 390 to 750 nm, and its place is only rough.", "The lowest plasmon is taken as the first energy at which ε₁ rises through zero with an ε₂ under 2, or under 5 if that zero is sharp. The strongest peak of energy loss can lie far higher. Over 8 eV ε₁ often grazes zero, so the plasmon can be many eV wide, and another zero could have counted. Its energy hasn't been tested against measurement."], "values": {"unscreened_plasma_energy_of_free_electrons_eV": 2.09, "least_unscreened_plasma_energy_over_polarisations_eV": 1.63, "polarisation_of_plasmon_and_onset": "along a", "lowest_plasmon_eV": 14.13, "interband_onset_eV": null, "reflectance_percent": {"450 nm": 47, "550 nm": 43, "633 nm": 41, "650 nm": 40}, "permittivity_at_633_nm": {"ε1": 14, "ε2": 13}, "dip_in_reflectance": {"wavelength_nm": 390, "reflectance_percent": 42}, "interband_ε2": {"0.5 eV": 13, "0.75 eV": 15, "1 eV": 18, "1.25 eV": 9.3, "1.5 eV": 8.0, "2 eV": 14, "3 eV": 13, "5 eV": 7.0}, "colour_CIELAB": {"L*": 72, "a*": -1, "b*": -4, "C*": 4}, "sunlight_absorbed_by_an_opaque_piece_percent": 58, "daylight_through_a_10_nm_film_percent": 25, "width_of_hyperbolic_range_eV": 0.0, "absorption_of_a_small_sphere_in_water_um2_per_um3": {"400 to 700 nm": 10, "700 to 1350 nm": 5.6}, "mean_interband_ε2_from_800_to_2500_nm": 13}, "structure": {"cell": {"a": 8.106, "b": 8.691, "c": 14.028}, "sites": [["Ca", "8f", 0.25, 0.25, 0.25], ["Ca", "8h", 0, 0.2447, 0], ["Cu", "8i", 0, 0, 0.3368], ["Ge", "8i", 0, 0, 0.1688], ["Si", "16n", 0.2433, 0, 0.4171]], "relaxed_in": "r²SCAN", "starting_structure": "a calculated one from the Open Quantum Materials Database"}, "ground_state": {"method": "r²SCAN", "program": "dft", "energy_above_hull_meV_per_atom": 0, "magnetic_order": "none"}, "notes_on_the_results": {"notes": ["The free electrons' plasma energy is 2.09 eV (2.4 along a, 1.6 along b and 2.1 along c). The plasmon is given for light polarised along a, where the crystal conducts best. That polarisation's ε₁ first rises through zero at 0.50 eV, but with an ε₂ of 16 that is too damped to count as a plasmon. The lowest zero that is sharp, or has little loss, is the plasmon at 14.13 eV.", "Up to 8 eV, the mean ε₂ of the transitions between bands has local peaks of 20 at 0.9 eV and 19 at 2.5 eV. For light polarised along a, the ε₂ of the transitions between bands is already over 1 at 0.3 eV, the lowest energy that is looked at, so no onset is given. A clear window, in which it stays under 1 just above the plasmon, is looked for only where the plasmon lies under 5 eV.", "At 633 nm, by axis, ε is 18 + 18i along a, 6.0 + 5.7i along b and 19 + 16i along c. Depending on the polarisation, it reflects 48% along a, 27% along b and 47% along c, a contrast of 21 points.", "The absorption of a small sphere of it in water has no strong, clear peak between 0.5 and 5 eV, but rises to 67 μm² per μm³ by 5 eV. The sphere's plasmon needs ε₁ near −3.5 and a small ε₂.", "From 3.51 eV to 6.23 eV, ε₁ is negative for one polarisation and positive for another, and that is the widest of several such stretches. But to count as hyperbolic it has to be larger in size than ε₂ in both, and no such range is 0.05 eV wide. Within that stretch it comes nearest at 4.13 eV, where ε is −4.5 + 12i along a, 3.4 + 9.4i along b and −4.2 + 12i along c."]}, "run_times": {"this_property": ["r²SCAN single point with independent-particle optics (12 atoms, 243 k-points, 153 bands, k·p interpolation between the k-points): 2.1 min on 4 vCPUs (AMD EPYC)."]}}